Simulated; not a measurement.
{"formula": "Y2CoF8", "space_group": "C2/m", "property": "magnetic ground state among collinear orders", "method": {"name": "r²SCAN+U (U = 2.3 eV on Co)", "program": "dft", "known_error": "On oxides and halides with a U in our tests, it told rightly whether a magnet has a net moment or is an antiferromagnet in 158 of 184, missed measured ordered moments by 0.3 μB on average, and gave an order to 10 of 11 that really have none. Its competing phases and elements may have used one too. Put on one zero, their energies agreed within 0.13 meV per atom in nine of ten, but about one magnetic run in fifty ended in another state."}, "notes": ["The moments are spins alone, and a site's is that within a sphere whose radius is about 0.4 of its atom's shortest bond.", "A label such as F1 counts that element's sites, in the structure's order.", "In our tests on five chlorides and bromides, the gap in r²SCAN with a U was up to 1.5 eV too narrow. We have tested no fluoride, whose gap may be several eV too narrow."], "caution": "Some of these results are doubtful; see the notes after them.", "values": {"magnetic_order": "ferromagnetic", "kind_of_order_is_decided_in_this_method": false, "net_moment_μB_per_formula_unit": 3.0, "magnetisation_T": 0.24, "site_moments_μB": {"Co": 2.6, "F1": 0.03}, "list_of_orders": [{"order": "spins opposed in all of the Co–Co pairs at 4.57 Å and half at 5.91 Å", "energy_meV_per_magnetic_atom": -0.2}, {"order": "spins opposed in none of the Co–Co pairs at 4.57 Å and all at 5.91 Å", "energy_meV_per_magnetic_atom": -0.2}, {"order": "spins opposed in none of the Co–Co pairs at 4.57 Å and half at 5.91 Å", "energy_meV_per_magnetic_atom": -0.2}, {"order": "spins opposed in all of the Co–Co pairs at 4.57 Å and none at 5.91 Å", "energy_meV_per_magnetic_atom": -0.2}, {"order": "parallel spins", "energy_meV_per_magnetic_atom": 0}]}, "structure": {"cell": {"a": 9.498, "b": 7.041, "c": 4.569, "beta": 108.36}, "sites": [["Y", "4i", 0.3248, 0, 0.6161], ["Co", "2a", 0, 0, 0], ["F", "4i", 0.1326, 0, 0.7529], ["F", "4i", 0.4213, 0, 0.2024], ["F", "8j", 0.1504, 0.1927, 0.2656]], "relaxed_in": "r²SCAN+U (U = 2.3 eV on Co)", "starting_structure": "a calculated one from the Alexandria database"}, "ground_state": {"method": "r²SCAN+U", "program": "dft", "energy_above_hull_meV_per_atom": 52}, "notes_on_the_results": {"notes": ["By their coarse meshes of k-points, the list's energies can be several meV off.", "The lowest orders that were compared lie within 1 meV per magnetic atom of each other, so in this method the crystal would order only below about 10 K, if at all, unless other pairs of spins couple more strongly.", "The magnetic order is undecided, since the lowest states are too close to rank with confidence. One of them has opposed spins and no net moment, and the values are for another.", "No state is clearly lower than this one, of those found from seven collinear starts. The list's distances and energies, per Co, are from rougher runs with fewer k-points, on the structure relaxed from parallel spins. With the full k-points, and relaxed only where that promised a gain, the best other state lies 0.2 meV per Co lower. That is so slight that parallel spins are shown by convention. The gap depends on the order: in r²SCAN+U and on the same k-points, another state, with opposed spins and no net moment, has a gap that is 0.06 eV wider. The list leaves out further states, from 0.0 up.", "The electrons with a U may settle in several states, and this is the lowest that a search found in this cell."]}}